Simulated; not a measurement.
{"defect": "a vacancy of O", "passivant": "H", "place": "0.3 Å into the amorphous HfO₂ from interface 1, amorphous HfO₂ under amorphous SiO₂", "stack": "amorphous HfO₂ on amorphous SiO₂ (model 2)", "series": ["the passivants of one O vacancy (at O211, a vacancy of O) in a stack of amorphous HfO₂ on amorphous SiO₂ (model 2), by the passivant"], "model": "The clean cell has 225 atoms and is 11.0 × 11.0 Å in the plane. It repeats 12 Å of amorphous HfO₂ and 13 Å of amorphous SiO₂, with no vacuum. The periodic stack has 12 Å of amorphous HfO₂ and 13 Å of amorphous SiO₂, with two abrupt interfaces and no hydrogen. Both glasses were melted and quenched together, with walls to keep their cations from mixing, on the learned potential NEP89, and then annealed on the learned potential PET-MAD, while a restraint kept the layers from polarising along the normal. This one was chosen from 12 that r²SCAN relaxed, by their energies, gaps, built-in fields and odd coordinations. r²SCAN aged it by keeping whichever of 630 local disturbances lowered it, and relaxed its atoms and its period at a fixed area. It is one model of many possible local structures.", "method": "Plane-wave PAW DFT in our DFT code, with waves that fade out about a cutoff of 510 eV and end at 561, the one k-point (¼, ¼, ¼) and 0.01 eV of Gaussian smearing. The meta-GGA r²SCAN and the screened hybrid HSE06 each relaxed all the atoms, at a fixed lattice. The learned potential PET-MAD, which knows no charge, relaxed 42 starts of the bare defect and 44 with the passivant, and proposed their forms. Rough neutral single points, and then the relaxed states' orbitals, suggested which charges could be stable with the Fermi level between about -0.9 and 6.6 eV on HSE06's scale below. No charge past ±4 was tried, nor past ±2 in a cell that differs from the clean one only by an O atom or an added H. r²SCAN relaxed the likeliest forms, and any that were built by rule, with the charge +2, +1, 0 or −1 when bare and +3, +2, +1, 0 or −1 with the passivant. In each charge that the bare defect or the passivated one held, it also relaxed any new form among the lowest two that another learned potential found from those forms and 32 or more distortions. For the bare and the passivated defect that search had two rounds, whose starts and forms are counted together, repeats included. The second had more and other distortions, and handed up to twice as many forms to r²SCAN. HSE06 relaxed the lowest of them, and further starts. Each charge's lowest state was then solved again with a free spin and a search for lower electronic states. A charge counts only if it stays at the defect, and its periodic images are removed by this study's own solution of Komsa and Pasquarello's model for layered dielectrics. The single points are only of the charges that HSE06 holds. So small a cell can't show a shallow level. A layer's band edges are calculated apart, in the same functional on a k-mesh, and lined up by the potential at its inner atoms. They are the bulk material's, and lack a thin layer's confinement, though a monolayer's are those of the lone sheet. A crystal's have r²SCAN's shift from spin–orbit coupling, which nothing else has, and a glass's lie in the tails of its bands. No energy has vibrations or temperature.", "known_errors": "Against 10 measured activation energies of H₂'s reaction with dangling bonds and of the H's loss, with zero-point terms, HSE06 was 0.35 eV off on average (16% of their size). That missed our marks, but beat predicting no change between like cases. The others' mean misses were: HISS 0.36 eV (17%), r²SCAN 0.39 eV (18%). At the Si and Ge of a channel, its barriers counted from H₂ in the gas were on average 0.33 eV too low (21%), and its energies to free an H atom 0.48 eV too high (18%). Some of the measured barriers count from H₂ dissolved in the oxide, which could move that first error by 0.1 eV (6%) either way. Those are all in Si, SiGe, SiC or SiO₂, and no other material's, passivant's or step's energy was checked. r²SCAN's anharmonic X–H stretches were on average 2.6% from 12 measured ones, some of them on free surfaces. That failed our check, as it did no better between like cases than predicting no change. Against 10 measured levels of dangling bonds at Si and SiC under SiO₂, HSE06 was 0.58 eV off on average (28% of the gap). That failed our check, as it did no better between like cases than predicting no change. On Si its +1/0 levels were on average 0.31 eV too low (28%), and its 0/−1 levels 0.13 eV too high (12%). On SiC those of a C adatom over a second-layer C, which may not be the measured centre, were 2.01 eV too high (62%). Against 46 measured levels of main-group defects in bulk crystals, placed in the middle of such stacks' channels, HSE06 gave a value for 43, and was 0.13 eV off on average (7% of the gap). That missed our marks, but beat predicting no change between like cases. Against 24 measured levels of transition metals placed likewise, HSE06 was 0.18 eV off on average (13% of the gap). That passed our check. Against 9 measured levels in insulators, which are less surely assigned, HSE06 gave a value for 7, and was 0.54 eV off on average (8% of the insulator's calculated gap), mostly too low. That missed our marks, but beat predicting no change between like cases. Against 36 measured valence offsets at insulators, HSE06 was 0.73 eV off on average (36% of their size), mostly too low. That missed our marks, but beat predicting no change between like cases. HSE06's isotropic hyperfine couplings were a median of 22% from 9 measured ones. That missed our marks, but beat predicting no change between like cases. This stack's HSE06 barrier for holes from amorphous HfO₂ into amorphous SiO₂, as a mean over its interfaces, is 0.30 eV (30%) under the median of 2 laboratories' measurements. A 4×4 k-mesh moved r²SCAN's formation energies of seven defects by up to 0.03 eV (about 1%) in a stack on Si that is 12 Å wide, and a Si vacancy's by 0.18 eV (about 5%) in one of 11 Å. The search for forms had one round unless the method says two, and it can miss a lower one, above all in a glass. After one round, a harder search put some charge over 0.1 eV lower in r²SCAN in 18 of 70 random defects, by 0.55 eV on average (19% of those formation energies) and up to 1.3. After two, a third round did so in 8 of 50 others, by 0.47 eV on average (23% of those formation energies) and up to 1.0. A state with fewer than two unpaired electrons had our DFT code's light search for lower electronic states, and its standard one lowered none of 180 such states. In 139 defects, VASP's r²SCAN levels on the same structures differed by 0.02 eV on average (0.8% of the first layer's HSE06 gap). In 73 cases drawn at random, a wider search from another seed found a passivated form over 0.1 eV lower in r²SCAN for 21, by up to 3.44 eV (74% of its binding energy). In 69 cases, VASP's r²SCAN binding energy on the same structures differed by 0.03 eV on average (0.5%).", "notes": ["In HSE06's charge +3 the passivant has left the vacancy's neighbours, and bonds only to O168. That charge's energies and levels are those of the open vacancy with the passivant beside it.", "The lone interstitial: In HSE06's charge +1 it brings the new bond O65–H226. In HSE06's charge −1 it brings the new bond Si143–H226.", "Bare: No vacancy was annealed. An ionic glass can close up around an ionised one, so charge +2 may reach lower forms, which would raise its levels. In two bulk cells of amorphous IGZO, anneals gained 0.5 to 0.9 eV, though much of that may have been the glass's own ageing.", "With the passivant: In HSE06 the far atoms' potential fits the model of charge +3 poorly, so its correction is less sure.", "With the passivant: A level within about 1 eV of an edge of amorphous HfO₂ may be that of a carrier which the glass traps by itself, beside the defect.", "The interstitial H that some binding energies count from isn't at the named place in every charge. In HSE06 its charge +1 lies 1.8 Å into the amorphous SiO₂."], "conventions": "Edges, levels and orbitals count from each functional's own valence edge of amorphous HfO₂, where that layer comes nearest to the bare defect, though a lone interstitial inside that layer counts from the edge at its own place. A built-in field makes that edge vary with depth, which moves any energy that changes the charge. A binding energy is what it takes to remove the passivant, and a reaction energy is negative where passivation gives energy off. An energy at an edge or at mid-gap has the Fermi level there in amorphous HfO₂, and each defect in its lowest held charge. Atoms keep their numbers in the clean stack, added ones follow those, and z runs across the layers. Each near atom is at its periodic image nearest the defect, so a bond may cross the cell's edge. An IAO charge is an atom's charge in our DFT code's intrinsic atomic orbitals.", "band_edges_eV": {"HSE06": {"amorphous HfO₂": {"valence": 0.0, "conduction": 5.55}, "amorphous SiO₂": {"valence": -0.91, "conduction": 6.56}}, "HISS": {"amorphous HfO₂": {"valence": 0.0, "conduction": 6.36}, "amorphous SiO₂": {"valence": -1.03, "conduction": 7.52}}, "TASK": {"amorphous HfO₂": {"valence": 0.0, "conduction": 5.32}, "amorphous SiO₂": {"valence": -0.97, "conduction": 7.53}}, "r²SCAN": {"amorphous HfO₂": {"valence": 0.0, "conduction": 4.44}, "amorphous SiO₂": {"valence": -0.83, "conduction": 5.53}}}, "binding_energy_eV": {"against a free H atom": {"with both in charge +1": {"HSE06": 3.98, "HISS": 4.08, "r²SCAN": 4.02}, "with both in charge 0": {"HSE06": 1.7, "HISS": 1.76, "r²SCAN": 1.92}, "at the valence edge": {"HSE06": 5.12, "HISS": 5.66, "r²SCAN": 4.16}, "at mid-gap": {"HSE06": 2.37, "HISS": 2.48, "r²SCAN": 2.79}, "at the conduction edge": {"HSE06": 3.43, "HISS": 3.63, "r²SCAN": 3.22}}, "against interstitial H, as found at one place 3.9 Å into the amorphous SiO₂": {"at the valence edge, where HSE06 gives that the charge +1": {"HSE06": -0.08, "r²SCAN": -0.26}, "at mid-gap, where HSE06 gives that the charge +1": {"HSE06": -0.05, "r²SCAN": 0.59}, "at the conduction edge, where HSE06 gives that the charge −1": {"HSE06": 0.24, "r²SCAN": 0.19}}}, "reaction_energy_at_mid-gap_eV": {"exchanging atoms with H₂ molecules": {"HSE06": -0.11, "r²SCAN": -0.46}}, "effect on the gap of amorphous HfO₂": {"bare, it has a deep level in the gap; with the passivant, it has a deep level in the gap, but in charge +3 the passivant has left the vacancy": ["HSE06", "HISS", "TASK", "r²SCAN"]}, "lowest_held_charges_as_the_Fermi_level_rises_through_that_gap": {"bare": {"HSE06": ["+2", "0"], "HISS": ["+2", "0"], "TASK": ["+2", "0"], "r²SCAN": ["+2", "0"]}, "passivated": {"HSE06": ["+3", "+1", "−1"], "HISS": ["+3", "+1", "−1"], "TASK": ["+3", "+1", "−1"], "r²SCAN": ["+3", "+1", "−1"]}}, "charge_transition_levels_eV": {"bare": {"+2/+1, which are never the lowest together in HSE06": {"HSE06": 4.38, "HISS": 4.92, "TASK": 4.33, "r²SCAN": 3.45}, "+2/0": {"HSE06": 3.5, "HISS": 4.1, "TASK": 3.33, "r²SCAN": 2.68}, "+1/0, which are never the lowest together in HSE06": {"HSE06": 2.62, "HISS": 3.27, "TASK": 2.32, "r²SCAN": 1.92}}, "passivated": {"+3/+1": {"HSE06": 2.76, "HISS": 3.25, "TASK": 2.45, "r²SCAN": 1.8}, "+1/0, which are never the lowest together in HSE06": {"HSE06": 4.9, "HISS": 5.59, "TASK": 4.59, "r²SCAN": 4.01}, "+1/−1": {"HSE06": 4.36, "HISS": 5.04, "TASK": 4.1, "r²SCAN": 3.58}, "0/−1, which are never the lowest together in HSE06": {"HSE06": 3.83, "HISS": 4.48, "TASK": 3.62, "r²SCAN": 3.15}}}, "agreement_of_the_functionals": {"spread_of_the_binding_energy_at_mid-gap": "0.42 eV, or 18% of HSE06's binding energy", "all_give_the_reaction_with_the_elements_one_sign": true}, "bare_at_mid-gap_in_HSE06": [{"charge": "+2", "net_spin_moment_mu_B": 0, "atoms": [{"atom": "Si146", "bonds_angstrom": {"O212": 1.577, "O91": 1.594, "O71": 1.621, "O78": 1.692}, "bond_angles_degrees": [96.3, 103.4, 106.4, 110.0, 114.8, 122.2], "iao_charge": 1.82, "iao_charge_in_the_clean_stack": 1.77}, {"atom": "Hf7", "bonds_angstrom": {"O168": 2.009, "O104": 2.025, "O200": 2.083, "O164": 2.106, "O107": 2.183, "O52": 2.52}, "iao_charge": 1.67, "iao_charge_in_the_clean_stack": 1.67}, {"atom": "Hf30", "bonds_angstrom": {"O215": 1.973, "O118": 2.014, "O82": 2.085, "O169": 2.086, "O161": 2.232, "O78": 2.326}, "iao_charge": 1.61, "iao_charge_in_the_clean_stack": 1.63}, {"atom": "Hf5", "bonds_angstrom": {"O221": 1.987, "O188": 2.054, "O104": 2.062, "O117": 2.078, "O215": 2.086, "O86": 2.475}, "iao_charge": 1.54, "iao_charge_in_the_clean_stack": 1.54}, {"atom": "O156", "bonds_angstrom": {"Hf18": 2.011, "Hf20": 2.096, "Hf31": 2.26}, "bond_angles_degrees": [92.1, 106.4, 153.3], "iao_charge": -0.78, "iao_charge_in_the_clean_stack": -0.79}, {"atom": "O71", "bonds_angstrom": {"Si146": 1.621, "Si148": 1.638}, "bond_angles_degrees": [154.0], "iao_charge": -0.9, "iao_charge_in_the_clean_stack": -0.91}, {"atom": "Si155", "bonds_angstrom": {"O199": 1.563, "O79": 1.646, "O161": 1.657, "O78": 1.664}, "bond_angles_degrees": [95.1, 96.9, 110.5, 113.3, 115.6, 121.4], "iao_charge": 1.72, "iao_charge_in_the_clean_stack": 1.79}], "distances_across_the_defect_angstrom": {"Si146–Hf30": 3.93, "Hf7–Hf30": 4.81, "Si146–Hf7": 4.92}, "new_bonds_angstrom": {"O71–Si146": 1.62, "Si155–O161": 1.66}, "broken_bonds_angstrom": {"Hf5–O156": 2.9, "O71–Si155": 2.55}, "largest_move_of_a_host_atom_angstrom": {"within 5 Å": 1.35, "beyond": 0.38}, "localised_orbitals": [{"eV": 5.11, "spin": "both", "filling": 0.0, "share_on_the_near_atoms": 0.56, "largest_shares": {"Hf30": 0.27, "Hf2": 0.06, "O215": 0.05, "Hf1": 0.04}}], "included_correction_for_periodic_images_eV": 0.18}], "passivated_in_HSE06": [{"charge": "+3", "net_spin_moment_mu_B": 0, "atoms": [{"atom": "H226", "bonds_angstrom": {"O168": 0.979}, "iao_charge": 0.39}, {"atom": "Hf5", "bonds_angstrom": {"O221": 2.01, "O117": 2.035, "O188": 2.049, "O104": 2.086, "O215": 2.096, "O86": 2.427}, "iao_charge": 1.54, "iao_charge_in_the_clean_stack": 1.54}, {"atom": "O156", "bonds_angstrom": {"Hf18": 1.996, "Hf20": 2.094, "Hf31": 2.235}, "bond_angles_degrees": [93.3, 108.6, 151.7], "iao_charge": -0.78, "iao_charge_in_the_clean_stack": -0.79}, {"atom": "Hf6", "bonds_angstrom": {"O74": 1.976, "O222": 2.003, "O44": 2.009, "O58": 2.081, "O103": 2.116}, "iao_charge": 1.61, "iao_charge_in_the_clean_stack": 1.59}, {"atom": "O100", "bonds_angstrom": {"Hf28": 2.021, "Hf12": 2.071, "Hf36": 2.232}, "bond_angles_degrees": [93.6, 103.8, 113.2], "iao_charge": -0.77, "iao_charge_in_the_clean_stack": -0.81}, {"atom": "Hf9", "bonds_angstrom": {"O99": 1.949, "O219": 1.952, "O56": 2.025, "O74": 2.062, "O220": 2.361}, "iao_charge": 1.65, "iao_charge_in_the_clean_stack": 1.62}, {"atom": "O103", "bonds_angstrom": {"Hf16": 2.004, "Hf6": 2.116, "Hf37": 2.119}, "bond_angles_degrees": [98.9, 116.7, 140.6], "iao_charge": -0.77, "iao_charge_in_the_clean_stack": -0.84}, {"atom": "Hf22", "bonds_angstrom": {"O66": 1.969, "O95": 2.023, "O83": 2.032, "O59": 2.126, "O201": 2.376, "O188": 2.685}, "iao_charge": 1.64, "iao_charge_in_the_clean_stack": 1.59}], "new_bonds_angstrom": {"Hf9–O220": 2.36, "Hf22–O201": 2.38, "O71–Si146": 1.61, "Si155–O161": 1.65, "O168–H226": 0.98}, "broken_bonds_angstrom": {"Hf5–O156": 3.0, "Hf6–O100": 2.9, "Hf9–O103": 3.32, "Hf22–O117": 2.97, "Hf31–O168": 3.07, "O71–Si155": 2.6}, "largest_move_of_a_host_atom_angstrom": {"within 5 Å": 1.32, "beyond": 0.79}, "included_correction_for_periodic_images_eV": 0.38}, {"charge": "+1", "net_spin_moment_mu_B": 0, "atoms": [{"atom": "H226", "bonds_angstrom": {"Si146": 1.491}, "iao_charge": -0.23}], "new_bonds_angstrom": {"Si146–H226": 1.49}, "largest_move_of_a_host_atom_angstrom": {"within 5 Å": 0.27, "beyond": 0.09}, "included_correction_for_periodic_images_eV": 0.06, "near_atoms_angstrom": {"H226": [-0.38, 0.47, 0.25], "Si146": [-1.31, 0.01, 1.33], "Hf30": [-0.31, -2.05, -1.01], "O78": [-1.51, -1.57, 0.87], "O169": [-1.31, -0.5, -2.04], "O87": [1.92, -0.45, 1.89], "O91": [-0.49, 0.16, 2.7], "O118": [1.36, -1.38, -2.03], "O164": [2.27, 1.58, -0.55], "Hf7": [0.54, 2.76, -0.53], "O82": [1.23, -2.56, 0.39], "O200": [0.56, 1.69, -2.32], "O168": [-1.42, 2.43, -0.94], "O52": [1.1, 2.03, 1.89], "Si144": [1.08, 0.62, 2.72], "O212": [-2.77, 0.58, 1.28], "Si151": [2.48, -1.74, 1.08]}}, {"charge": "0", "net_spin_moment_mu_B": 1, "atoms": [{"atom": "H226", "bonds_angstrom": {"Si146": 1.628, "Hf30": 2.215}, "bond_angles_degrees": [108.4]}, {"atom": "Si146", "bonds_angstrom": {"O212": 1.619, "H226": 1.628, "O91": 1.638, "O78": 1.744}, "bond_angles_degrees": [83.6, 91.8, 101.8, 106.6, 114.6, 138.6], "iao_charge": 1.3, "iao_charge_in_the_clean_stack": 1.77}], "new_bonds_angstrom": {"Hf30–H226": 2.22, "Si146–H226": 1.63}, "largest_move_of_a_host_atom_angstrom": {"within 5 Å": 0.25, "beyond": 0.08}, "hirshfeld_spins": {"Si146": 0.31, "Hf30": 0.1, "H226": 0.08}, "hyperfine_couplings_MHz": [{"atom": "Si146", "isotope": "Si-29", "isotropic": -422.2, "principal_values": [-474.8, -398.3, -393.4]}, {"atom": "Hf7", "isotope": "Hf-177", "isotropic": 152.5, "principal_values": [144.1, 147.5, 165.9]}, {"atom": "H226", "isotope": "H-1", "isotropic": 127.1, "principal_values": [115.6, 116.5, 149.2]}, {"atom": "O212", "isotope": "O-17", "isotropic": -50.3, "principal_values": [-66.3, -42.8, -41.9]}], "localised_orbitals": [{"eV": 3.36, "spin": "up", "filling": 1.0, "share_on_the_near_atoms": 0.92, "largest_shares": {"Si146": 0.27, "H226": 0.19, "Hf7": 0.15, "O168": 0.07}}], "included_correction_for_periodic_images_eV": 0.0}, {"charge": "−1", "net_spin_moment_mu_B": 0, "atoms": [{"atom": "H226", "bonds_angstrom": {"Hf30": 2.083, "Hf15": 2.133}, "bond_angles_degrees": [113.2], "iao_charge": -0.31}], "new_bonds_angstrom": {"Hf7–Si146": 3.0, "Hf15–O216": 2.63, "Hf15–H226": 2.13, "Hf30–H226": 2.08}, "largest_move_of_a_host_atom_angstrom": {"within 5 Å": 0.42, "beyond": 0.24}, "localised_orbitals": [{"eV": 0.4, "spin": "both", "filling": 1.0, "share_on_the_near_atoms": 0.68, "largest_shares": {"H226": 0.3, "O164": 0.1, "O118": 0.05}}, {"eV": 2.24, "spin": "both", "filling": 1.0, "share_on_the_near_atoms": 0.8, "largest_shares": {"Si146": 0.38, "H226": 0.12, "Hf7": 0.1, "O91": 0.08}}], "included_correction_for_periodic_images_eV": 0.04}], "hydrogen's_vibrations_in_r²SCAN": {"charge": "+1", "stretches_with_only_that_bond's_atoms_moving_per_cm": [{"bond": "Si146–H226", "length_angstrom": 1.493, "with_H": {"harmonic": 2145, "anharmonic_fundamental": 2079}, "with_D": {"harmonic": 1544, "anharmonic_fundamental": 1509}}], "harmonic_modes_of_its_H_with_all_other_atoms_held_per_cm": [846, 954, 2120], "their_zero_point_energy_eV": {"H": 0.243, "D": 0.172}}, "higher_forms_with_the_passivant": {"charge +3": {"r²SCAN": [{"eV_higher": 0.21, "net_spin_moment_mu_B": 0, "new_bonds_angstrom": {"O71–Si146": 1.62, "Si155–O161": 1.66, "O164–H226": 0.98}, "broken_bonds_angstrom": {"O71–Si155": 2.56}}, {"eV_higher": 0.35, "net_spin_moment_mu_B": 0, "new_bonds_angstrom": {"O71–Si146": 1.62, "Si155–O161": 1.67, "O169–H226": 0.97}, "broken_bonds_angstrom": {"Hf5–O156": 2.87, "O71–Si155": 2.53}}, {"eV_higher": 0.38, "net_spin_moment_mu_B": 0, "new_bonds_angstrom": {"Hf22–O201": 2.29, "O71–Si146": 1.62, "O118–H226": 1.01, "Si155–O161": 1.67}, "broken_bonds_angstrom": {"Hf5–O156": 3.0, "Hf22–O117": 3.0, "O71–Si155": 2.48}}, {"eV_higher": 0.71, "net_spin_moment_mu_B": 0, "new_bonds_angstrom": {"O71–Si146": 1.59, "Si155–O161": 1.65, "O212–H226": 1.02}, "broken_bonds_angstrom": {"O71–Si155": 2.64}}]}, "charge +1": {"r²SCAN": [{"eV_higher": 0.44, "net_spin_moment_mu_B": 0, "new_bonds_angstrom": {"Hf25–O199": 2.6, "Hf30–H226": 2.1, "Si146–O168": 1.72, "Si146–H226": 1.6}, "broken_bonds_angstrom": {"Hf5–O156": 2.91, "Hf10–O168": 3.26, "Hf31–O168": 3.26}}, {"eV_higher": 1.53, "net_spin_moment_mu_B": 0, "new_bonds_angstrom": {"O168–H226": 0.99}}, {"eV_higher": 1.79, "net_spin_moment_mu_B": 0, "new_bonds_angstrom": {"O60–Si146": 1.78, "Si146–H226": 1.46}, "broken_bonds_angstrom": {"O78–Si146": 3.5}}]}, "charge 0": {"r²SCAN": [{"eV_higher": 0.14, "net_spin_moment_mu_B": 1, "new_bonds_angstrom": {"Hf7–H226": 2.02, "Si146–H226": 1.61}}]}}, "charges_tried_and_not_held_with_the_passivant": {"r²SCAN": {"+2": "an electron lay in the stack's own empty states, wholly or in part"}}, "run_times": ["r²SCAN relaxation in our DFT code (225 atoms): 92 s on 16 vCPUs (AMD EPYC).", "search of the defect's forms with the learned potential PET-MAD, 6 runs (224 to 226 atoms): 171 to 459 s each on 16 vCPUs (AMD EPYC, Intel Xeon).", "r²SCAN single point with a search for lower states in our DFT code (225 atoms): 206 s on 16 vCPUs (AMD EPYC).", "r²SCAN rough single points on the proposed forms in our DFT code, 13 runs (224 to 226 atoms): 103 to 300 s each on 16 vCPUs (AMD EPYC 9755, Intel Xeon 6975P-C, Intel Xeon Platinum 8375C).", "r²SCAN relaxation in our DFT code, 63 runs (224 to 226 atoms): 12 to 53 s each on one H100.", "relaxations with a learned potential, and not DFT, 20 runs (224 to 226 atoms): 7 to 17 s each on one shared H100.", "r²SCAN single point with a search for lower states in our DFT code, 10 runs (224 to 226 atoms): 15 to 24 s each on one H100.", "HSE06 relaxation in our DFT code (225 atoms): 489 s on 16 vCPUs (AMD EPYC).", "HSE06 single point with a search for lower states in our DFT code (225 atoms): 54 s on one H200.", "HSE06 relaxation in our DFT code, 11 runs (224 to 226 atoms): 19 to 76 s each on one H100.", "HSE06 single point with a search for lower states in our DFT code, 10 runs (224 to 226 atoms): 44 to 57 s each on one H100.", "HISS single point with a search for lower states in our DFT code, 7 runs (224 to 225 atoms): 64 to 72 s each on one H100.", "HISS single point with a search for lower states in our DFT code (225 atoms): 68 s on one H200.", "TASK single point with a search for lower states in our DFT code, 7 runs (224 to 225 atoms): 15 to 24 s each on one H100.", "TASK single point with a search for lower states in our DFT code (225 atoms): 221 s on 16 vCPUs (AMD EPYC).", "r²SCAN displacements of hydrogen in our DFT code (225 atoms): 806 s on 16 vCPUs (AMD EPYC 9755)."]}